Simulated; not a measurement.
{"formula": "La3NiZn2", "space_group": "Pnma", "property": "electric field gradients and quadrupole couplings", "method": {"name": "r²SCAN", "program": "our DFT code", "known_error": "In our tests on 74 crystals, 83 quadrupole couplings of various elements lay typically 10% from the measured ones, and within 25% four times in five, though small ones can be far off."}, "notes": ["The gradients are for atoms at rest. Vzz is the tensor's principal value of largest size. A coupling is the size of eQVzz/h, for the isotope's tabulated quadrupole moment Q (Stone, IAEA, INDC(NDS)-0833, 2021). A site's number counts its element's sites in the structure's order.", "The gradient at Ni is less sure than the known error says. In our repeats of gradients over 0.3 × 10²¹ V/m² that passed our other checks, our DFT code's and VASP's sizes differed by over a quarter at 17 of 48 sites of Ni and 12 of 44 of Ir, against 4% of all others."], "caution": "Some of these results are doubtful; see the notes after them.", "values": {"sites": {"La1": {"Vzz_1e21_V_per_m2": -11.1, "asymmetry": 0.87, "Vzz_axis": "at 72° to its shortest bond (to Ni)", "isotope": "139La", "quadrupole_coupling_size_MHz": 55.1, "highest_NQR_line_MHz": 10.8}, "La2": {"Vzz_1e21_V_per_m2": 10.9, "asymmetry": 0.54, "Vzz_axis": "at 74° to its shortest bond (to Zn)", "isotope": "139La", "quadrupole_coupling_size_MHz": 54.1, "highest_NQR_line_MHz": 11.2}, "La3": {"Vzz_1e21_V_per_m2": 9.14, "asymmetry": 0.85, "Vzz_axis": "towards a neighbouring Zn", "isotope": "139La", "quadrupole_coupling_size_MHz": 45.5, "highest_NQR_line_MHz": 9.01}, "Ni": {"Vzz_1e21_V_per_m2": 5.23, "asymmetry": 0.98, "isotope": "61Ni", "quadrupole_coupling_size_MHz": 20.5, "highest_NQR_line_MHz": 11.8}, "Zn1": {"Vzz_1e21_V_per_m2": -4.23, "asymmetry": 0.49, "isotope": "67Zn", "quadrupole_coupling_size_MHz": 12.5, "highest_NQR_line_MHz": 3.59}, "Zn2": {"Vzz_1e21_V_per_m2": 3.21, "asymmetry": 0.27, "isotope": "67Zn", "quadrupole_coupling_size_MHz": 9.48, "highest_NQR_line_MHz": 2.8}}}, "structure": {"cell": {"a": 12.728, "b": 4.776, "c": 9.995}, "sites": [["La", "4c", 0.0555, 0.25, 0.0992], ["La", "4c", 0.2477, 0.25, 0.7738], ["La", "4c", 0.3946, 0.25, 0.0671], ["Ni", "4c", 0.1124, 0.25, 0.3618], ["Zn", "4c", 0.2926, 0.25, 0.4664], ["Zn", "4c", 0.4908, 0.25, 0.7856]], "relaxed_in": "r²SCAN", "starting_structure": "a calculated one from the Alexandria database"}, "ground_state": {"method": "r²SCAN", "program": "our DFT code", "energy_above_hull_meV_per_atom": 13, "magnetic_order": "none"}, "notes_on_the_results": {"notes": ["At Ni, Zn1 and Zn2, a coarser mesh of k-points may change the gradient by up to a quarter, or by 0.04 × 10²¹ V/m² where it is small.", "Where the asymmetry is near 1, Vzz's sign and axis say little."]}, "run_times": {"this_property": ["Our DFT code, r²SCAN single point with electric field gradients, 2 runs (24 atoms): 72 s (144 k-points) and 2.1 min (320 k-points) on 16 vCPUs (Intel Xeon)."]}}